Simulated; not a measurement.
{"formula": "LaAcSn6", "space_group": "P4/mmm", "property": "orbital make-up of the electronic states", "method": {"name": "r²SCAN, with Löwdin's projections of the states", "program": "our DFT code", "known_error": "In our tests on 61 crystals, our DFT code and VASP agreed within 0.05 eV on a centre and 1 point on a share nine times in ten, but another choice of orbitals often changes a share by 10 to 60% of itself, and typically moves a centre by 0.1 eV, or by 0.3 for an early metal's d and 0.7 for a metal's p."}, "notes": ["Our DFT code projects the states on free atoms' orbitals, made orthogonal by Löwdin's method, and our own script averages over energy, so counts and shares are approximate.", "A shell's centre is the mean energy of the middle 80% of its filled states, over all its element's atoms, and its marks are the means around their 10% and 90% points. Its count includes its share of the bonds, so a formally empty shell has one too.", "Energies are from the Fermi level, and states are counted down to −12 eV, or −17 for La 5d, Ac 6d, Sn 5s and Sn 5p. A shell may have gaps between its marks, so its centre is a mean and needn't be a level. Weight in a distant band can pull a mark far out, and the centre too.", "Densities of states are of both spins, and are converged to about 5%, except beside narrow peaks and in dips. Those at the Fermi level are averaged over about 0.1 eV, so beside a steep edge they take in its tail.", "The rest of the states lies in shells that aren't named, such as most elements' outer s, or in no orbital, as between the atoms. Most metals' empty p shells aren't projected on, so their neighbours' counts and shares take in part of that weight.", "The d shells of La and Ac are wide enough to take in part of the neighbours' states, so their weight in the filled states and at the Fermi level can be too high.", "The f shell of La is empty in the free atom, so its count is mixed in from other states, and its weight in the filled states and at the Fermi level depends much on the projection.", "The f shell of Ac is empty in the free atom, so its count is mixed in from other states, and its weight in the filled states and at the Fermi level depends much on the projection.", "These states are calculated without spin–orbit coupling, which would split Sn 5p.", "The remaining notes are on the crystal's structure and ground state.", "r²SCAN puts grey tin, the reference for Sn, about 0.1 eV per atom too far below white tin, the metal (against the real difference in Mehl et al., arXiv:2010.07168). So a metal's formation energy can be about 0.1 eV too high for each Sn atom, as our fit to measured intermetallics also finds, with a wide scatter. That changes its energy above the hull only where elemental Sn is a competing phase."], "values": {"filled_shells": {"La 5d": {"electrons_per_atom": 2.3, "centre_eV": -2.87, "lower_mark_eV": -7.4, "upper_mark_eV": -0.6}, "La 4f": {"electrons_per_atom": 0.2, "centre_eV": -1.16, "lower_mark_eV": -4.4, "upper_mark_eV": -0.1}, "Ac 6d": {"electrons_per_atom": 2.5, "centre_eV": -3.3, "lower_mark_eV": -7.7, "upper_mark_eV": -0.8}, "Ac 5f": {"electrons_per_atom": 0.5, "centre_eV": -2.89, "lower_mark_eV": -7.2, "upper_mark_eV": -0.3}, "Sn 5s": {"electrons_per_atom": 1.5, "centre_eV": -7.05, "lower_mark_eV": -9.3, "upper_mark_eV": -3.0}, "Sn 5p": {"electrons_per_atom": 2.4, "centre_eV": -2.71, "lower_mark_eV": -7.3, "upper_mark_eV": -0.7}}, "states_at_the_fermi_level_per_eV_per_atom": 0.66, "mean_states_per_eV_per_atom_in_ranges_from_the_fermi_level": {"−1.5 to 0 eV": 0.47, "−0.3 to 0 eV": 0.58, "0 to 0.3 eV": 0.57, "0 to 1.5 eV": 0.59}, "shares_at_the_fermi_level_percent": {"Sn 5p": 59, "Sn 5s": 10, "La 5d": 10, "Ac 6d": 8, "Ac 5f": 5, "La 4f": 5, "the rest": 4}, "states_at_the_fermi_level_per_eV_per_atom_of_its_element": {"La 5d": 0.51, "La 4f": 0.25, "Ac 6d": 0.43, "Ac 5f": 0.25, "Sn 5s": 0.086, "Sn 5p": 0.52}}, "structure": {"cell": {"a": 4.864, "c": 9.687}, "sites": [["La", "1a", 0, 0, 0], ["Ac", "1b", 0, 0, 0.5], ["Sn", "1c", 0.5, 0.5, 0], ["Sn", "1d", 0.5, 0.5, 0.5], ["Sn", "4i", 0, 0.5, 0.2443]], "relaxed_in": "r²SCAN", "starting_structure": "a calculated one from the Alexandria database"}, "ground_state": {"method": "r²SCAN", "program": "our DFT code", "energy_above_hull_meV_per_atom": 8, "magnetic_order": "none"}, "notes_on_the_results": {"notes": ["Within 1.5 eV of the Fermi level the density of states, per eV and atom and averaged over about 0.1 eV, is highest (0.79) at +0.55 eV. Within 1.5 eV of the Fermi level it is lowest (0.25) at −0.60 eV."]}, "run_times": {"this_property": ["Our DFT code, r²SCAN single point with density of states (8 atoms, 196 k-points, 1,372-point k-mesh for the density of states): 25 s on 16 vCPUs (Intel Xeon)."]}}